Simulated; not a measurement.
{"formula": "KMgPO4·H2O", "space_group": "Pmn2_1", "property": "Seebeck coefficient against doping and temperature", "of": {"carriers": "electrons"}, "method": {"name": "Boltzmann equation at a constant relaxation time, on r²SCAN's bands with spin–orbit coupling", "program": "The DFT code and BoltzTraP2 26.3.1", "known_error": "In our only tests with gaps over 1 eV in r²SCAN, on three oxides and TiCoSb, whose gaps reach 2.2 eV, it fell short of all 14 measured coefficients, typically by a third. Our checks add no k-points between the lines that a note describes, so a value can occasionally be off by several times what they show, above all where many bands cross near an edge, as in a supercell."}, "notes": ["Each mass is that of one parabolic band with as many electrons and the same conductivity or Seebeck coefficient.", "The values without an axis are for grains of all orientations side by side.", "While one sign of carrier conducts, the coefficient depends on how the relaxation time changes with energy, and not on its length. The second set of values has scattering in proportion to the density of states, which in doped crystals missed measurements by more, nearly always falling short, and sometimes had the wrong sign.", "The highest power factor is sought among the dopings of 10¹⁷ to 10²¹ per cm³ that give the coefficient the carriers' own sign, and leave the Fermi level within 0.5 eV of the gap.", "Doping only moves the Fermi level in the static crystal's bands, which is crude at 10²¹ per cm³. Phonon drag and polarons are left out, and whether the crystal can be so doped or so heated isn't calculated.", "The remaining notes are on the crystal's structure and ground state.", "The gap in r²SCAN is typically 20 to 30% too narrow, by our tests."], "values": {"net_doping_per_cm3": [1e+18, 1e+19, 1e+20, 1e+21], "seebeck_coefficient_microvolt_per_K": {"300 K": [-398, -208, -66, null], "600 K": [-488, -293, -120, null], "900 K": [-541, -345, -161, null]}, "seebeck_coefficient_with_scattering_by_density_of_states_microvolt_per_K": {"300 K": [-354, -168, -43, null], "600 K": [-442, -248, -85, null], "900 K": [-494, -298, -120, null]}, "seebeck_coefficient_by_axis_microvolt_per_K": {"a": {"300 K": [null, null, -66, null], "600 K": [-489, -293, -120, null], "900 K": [-542, -345, -162, null]}, "b": {"300 K": [-398, null, null, null], "600 K": [-488, -293, -120, null], "900 K": [-541, -345, -161, null]}, "c": {"300 K": [-398, -208, -66, null], "600 K": [-488, -293, -120, null], "900 K": [-541, -344, -161, null]}}, "conductivity_over_relaxation_time_1e18_per_ohm_m_s": {"300 K": [0.058, 0.58, 5.6, null], "600 K": [0.057, 0.57, 5.5, null], "900 K": [0.056, 0.56, 5.5, null]}, "conductivity_over_relaxation_time_by_axis_1e18_per_ohm_m_s": {"a": {"300 K": [null, null, 5.8, null], "600 K": [0.059, 0.59, 5.7, null], "900 K": [0.058, 0.58, 5.6, null]}, "b": {"300 K": [0.057, null, 5.5, null], "600 K": [0.056, 0.55, 5.4, null], "900 K": [0.054, 0.54, 5.3, null]}, "c": {"300 K": [0.058, 0.58, 5.6, null], "600 K": [0.057, 0.57, 5.5, null], "900 K": [0.056, 0.56, 5.4, null]}}, "fermi_level_above_the_conduction_band_bottom_eV": {"300 K": [-0.05, 0.02, 0.16, null], "600 K": [-0.16, -0.04, 0.14, null], "900 K": [-0.29, -0.11, 0.12, null]}, "conductivity_mass_in_electron_masses": {"300 K": [0.48, 0.48, 0.5, null], "600 K": [0.49, 0.49, 0.51, null], "900 K": [0.5, 0.51, 0.52, null]}, "seebeck_mass_in_electron_masses": {"300 K": [0.48, 0.48, 0.48, null], "600 K": [0.48, 0.48, 0.48, null], "900 K": [0.48, 0.48, 0.49, null]}, "highest_power_factor_over_relaxation_time_1e10_W_per_m_K2_s": {"300 K": 2.9, "600 K": 8.0, "900 K": 14}, "doping_at_that_power_factor_per_cm3": {"300 K": 3e+19, "600 K": 8e+19, "900 K": 1e+20}, "seebeck_coefficient_at_that_power_factor_microvolt_per_K": {"300 K": -131, "600 K": -132, "900 K": -135}, "gap_of_these_bands_eV": 5.84}, "structure": {"cell": {"a": 5.575, "b": 8.227, "c": 4.753}, "sites": [["K", "2a", 0, 0.0414, 0], ["Mg", "2a", 0, 0.4831, 0.1261], ["H", "4b", 0.1394, 0.3017, 0.5499], ["P", "2a", 0, 0.7105, 0.5575], ["O", "2a", 0, 0.2887, 0.4278], ["O", "2a", 0, 0.6798, 0.8748], ["O", "2a", 0, 0.8915, 0.4952], ["O", "4b", 0.2204, 0.6239, 0.4174]], "relaxed_in": "r²SCAN", "starting_structure": "a measured one from the Crystallography Open Database"}, "ground_state": {"method": "r²SCAN", "program": "dft", "energy_above_hull_meV_per_atom": 0, "magnetic_order": "none"}, "notes_on_the_results": {"notes": ["The bands have a gap of 5.84 eV, against a gap of 5.85 eV without spin–orbit coupling.", "Within 0.3 eV of their bottom, the conduction bands have minima at Γ (one valley).", "The sums count the calculated bands' states within 1.2 eV of the band edges, with BoltzTraP2's limit on the Fermi function's argument (fd._FD_XMAX) set to 60. For the second set, our script finds the mean squared velocity at each energy in bins of 0.005 meV, on up to eight randomly shifted k-meshes.", "BoltzTraP2 interpolated the bands from 386 k-points that symmetry leaves distinct, and misses further points near the edges by about 1 meV. The crystal's lattice planes lie up to 8.2 Å apart, so each k-point near a band edge was put on a line of 12 across the zone, at right angles to those planes. As a check, the sums were repeated with lines of half as many, and with a Fourier series that is smoother from one line to the next, each time with other random shifts. That changes the given tables of Seebeck coefficients and conductivities by 5% or less, with a coefficient's size taken as at least 86 μV/K and at most 500. Any that it changes by over 5%, or doesn't give, is null, as is an axis's coefficient wherever its conductivity is. So is any mass or power factor that rests on one, or itself changes by over 10%, or whose best doping isn't settled.", "A Seebeck coefficient is also null where the Fermi level would lie over 0.5 eV beyond the gap, which wasn't calculated."]}, "run_times": {"this_property": ["r²SCAN+SOC single point with band energies, 3 runs (20 atoms, 48 k-points): from 17 s (bands at 29 k-points) to 27 s (bands at 98 k-points) on 16 vCPUs (AMD EPYC), summing to 63 s.", "r²SCAN+SOC single point with band energies, 2 runs (20 atoms, 48 k-points): 37 s (bands at 130 k-points) and 97 s (bands at 129 k-points) on 16 vCPUs.", "BoltzTraP2, band interpolation and Boltzmann transport, 3 runs (20 atoms, 20 bands): from 27 s to 38 s (both of those: 386 irreducible k-points) on 4 vCPUs (AMD EPYC), summing to 96 s.", "BoltzTraP2, band interpolation and search for valleys (20 atoms, 20 bands, 133 irreducible k-points): 4 s on 4 vCPUs (AMD EPYC).", "Together these used 59 vCPU-minutes."]}}